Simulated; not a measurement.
{"formula": "CuIrSiS4", "space_group": "Imma", "property": "Seebeck coefficient against doping and temperature", "of": {"carriers": "electrons"}, "method": {"name": "Boltzmann equation at a constant relaxation time, on HSE06's bands with spin–orbit coupling, as our own script fitted them to its levels and r²SCAN's", "program": "The DFT code and BoltzTraP2 26.3.1", "known_error": "In our only tests with gaps over 1 eV in r²SCAN, on three oxides and TiCoSb, whose gaps reach 2.2 eV, it fell short of all 14 measured coefficients, typically by a third."}, "notes": ["BoltzTraP2 interpolated the bands from 217 k-points that symmetry leaves distinct, and misses further points near the edges by about 2 meV.", "Each mass is that of one parabolic band with as many electrons and the same conductivity or Seebeck coefficient.", "The values without an axis are for grains of all orientations side by side.", "While one sign of carrier conducts, the coefficient depends on how the relaxation time changes with energy, and not on its length. The second set of values has scattering in proportion to the density of states, which in doped crystals missed measurements by more, nearly always falling short, and sometimes had the wrong sign.", "Doping only moves the Fermi level in the static crystal's bands, which is crude at 10²¹ per cm³. Phonon drag and polarons are left out, and whether the crystal can be so doped or so heated isn't calculated.", "The remaining notes are on the crystal's structure and ground state.", "r²SCAN puts Cu's and Ag's filled d levels too high, so such a compound's gap is typically 0.6 to 1.1 eV too narrow, and can close."], "caution": "Some of these results are doubtful; see the notes after them.", "values": {"net_doping_per_cm3": [1e+18, 1e+19, 1e+20, 1e+21], "seebeck_coefficient_microvolt_per_K": {"300 K": [-395, -207, -72, null], "600 K": [-496, -302, -135, -80], "900 K": [-567, -371, -195, -109]}, "seebeck_coefficient_with_scattering_by_density_of_states_microvolt_per_K": {"300 K": [-340, -156, -41, null], "600 K": [-434, -240, -81, 4], "900 K": [-489, -294, -117, -6]}, "seebeck_coefficient_by_axis_microvolt_per_K": {"a": {"300 K": [-393, -204, -71, null], "600 K": [-493, -298, -133, -77], "900 K": [-562, -367, -191, -104]}, "b": {"300 K": [-402, -213, -77, null], "600 K": [-505, -310, -142, -80], "900 K": [-576, -380, -202, -109]}, "c": {"300 K": [-393, -204, -70, null], "600 K": [-492, -298, -132, -83], "900 K": [-563, -367, -193, -113]}}, "conductivity_over_relaxation_time_1e18_per_ohm_m_s": {"300 K": [0.058, 0.57, 5.2, null], "600 K": [0.054, 0.54, 5.0, 44], "900 K": [0.051, 0.51, 4.9, 42]}, "conductivity_over_relaxation_time_by_axis_1e18_per_ohm_m_s": {"a": {"300 K": [0.062, 0.61, 5.3, null], "600 K": [0.057, 0.56, 5.2, 43], "900 K": [0.053, 0.52, 4.9, 41]}, "b": {"300 K": [0.046, 0.46, 4.5, null], "600 K": [0.045, 0.45, 4.5, 42], "900 K": [0.045, 0.45, 4.4, 41]}, "c": {"300 K": [0.066, 0.65, 5.6, null], "600 K": [0.06, 0.59, 5.5, 46], "900 K": [0.056, 0.55, 5.2, 45]}}, "fermi_level_above_the_conduction_band_bottom_eV": {"300 K": [-0.05, 0.02, 0.15, null], "600 K": [-0.16, -0.04, 0.13, 0.48], "900 K": [-0.3, -0.12, 0.1, 0.46]}, "conductivity_mass_in_electron_masses": {"300 K": [0.48, 0.49, 0.55, null], "600 K": [0.52, 0.53, 0.56, 0.65], "900 K": [0.55, 0.56, 0.58, 0.67]}, "seebeck_mass_in_electron_masses": {"300 K": [0.47, 0.47, 0.54, null], "600 K": [0.51, 0.52, 0.57, 1.4], "900 K": [0.59, 0.59, 0.66, 1.3]}, "highest_power_factor_over_relaxation_time_1e10_W_per_m_K2_s": {"300 K": 8.1, "600 K": 28, "900 K": 50}, "doping_at_that_power_factor_per_cm3": {"300 K": 1e+21, "600 K": 1e+21, "900 K": 1e+21}, "seebeck_coefficient_at_that_power_factor_microvolt_per_K": {"300 K": -44, "600 K": -80, "900 K": -109}, "with_a_coefficient_of_at_least_100_microvolt_per_K": {"highest_power_factor_over_relaxation_time_1e10_W_per_m_K2_s": {"300 K": 2.8, "600 K": 10}, "doping_at_that_power_factor_per_cm3": {"300 K": 4e+19, "600 K": 2e+20}, "seebeck_coefficient_at_that_power_factor_microvolt_per_K": {"300 K": -119, "600 K": -100}}, "gap_of_these_bands_eV": 2.05}, "structure": {"cell": {"a": 6.84, "b": 7.052, "c": 9.648}, "sites": [["Cu", "4e", 0, 0.25, 0.6207], ["Si", "4c", 0.25, 0.25, 0.25], ["Ir", "4a", 0, 0, 0], ["S", "8h", 0, -0.02, 0.7559], ["S", "8i", 0.2284, 0.25, 0.0139]], "relaxed_in": "r²SCAN", "starting_structure": "a guess, made by putting other elements into a known structure and scaling its cell"}, "ground_state": {"method": "r²SCAN", "program": "dft", "energy_above_hull_meV_per_atom": 0, "magnetic_order": "none"}, "notes_on_the_results": {"notes": ["The bands are r²SCAN's, corrected by a fit to HSE06's own levels at 36 k-points. Near the edges the fit misses a point that is left out of it by about 6 meV, on average.", "The bands have a gap of 2.05 eV, against a gap of 1.41 eV in r²SCAN with spin–orbit coupling.", "Within 0.3 eV of their bottom, the conduction bands have minima at Γ (one valley).", "A null Seebeck coefficient at one doping is where the Fermi level would lie over 0.5 eV beyond the gap, which wasn't calculated.", "The highest power factor is sought among the dopings of 10¹⁷ to 10²¹ per cm³ that give the coefficient the carriers' own sign, and leave the Fermi level within 0.5 eV of the gap. At 300, 600 and 900 K it is still rising at one of those limits. At 300 and 600 K its coefficient is under 100 μV/K in size, so the carriers' own conduction of heat would leave a poor thermoelectric."]}, "run_times": {"this_property": ["r²SCAN+SOC single point with band energies, 7 runs (14 atoms, 48 k-points): from 9 s (bands at 6 k-points) to 36 s (bands at 72 k-points) on 16 vCPUs (Intel Xeon), summing to 2.7 min.", "Gaussian-process model of a hybrid's correction to the bands, 3 runs: 2 to 3 s each on 4 vCPUs, summing to 7 s.", "HSE06+SOC single point with band energies, 2 runs (14 atoms, 16 k-points, light settings): 1.9 min (bands at 12 k-points) and 2.4 min (bands at 18 k-points) on 16 vCPUs (Intel Xeon).", "BoltzTraP2, band interpolation and Boltzmann transport (14 atoms, 10 bands, 217 irreducible k-points): 8 s on 4 vCPUs (Intel Xeon).", "BoltzTraP2, band interpolation and search for valleys (14 atoms, 10 bands, 217 irreducible k-points): 5 s on 4 vCPUs (Intel Xeon).", "Together these used 1.9 vCPU-hours."]}}